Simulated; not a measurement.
{"formula": "SrAg2Se2", "space_group": "P-3m1", "property": "Bader charges", "method": {"name": "r²SCAN+rVV10, with Bader's analysis of the density", "program": "our DFT code", "known_error": "In our tests on over 100 crystals, our DFT code's and VASP's mean charges of an element differed by 0.01 e in the median, and by about 0.3 e at most, in perchlorates, where our DFT code's match a calculation with all the electrons."}, "notes": ["A Bader charge is not an oxidation state: in a salt it's usually smaller, and in an alloy it also counts how the atoms share the space.", "Our own script averages the atoms' charges, and gives any maximum of the density on a bond between two like atoms of a non-metal or metalloid to those atoms.", "The remaining notes are on the crystal's structure and ground state.", "r²SCAN+rVV10 puts Cu's and Ag's filled d levels too high, so such a compound's gap is typically 0.6 to 1.1 eV too narrow, and can close."], "values": {"mean_charges_e": {"Ag": 0.28, "Sr": 1.49, "Se": -1.02}, "mean_basin_volumes_Å3": {"Ag": 21.5, "Sr": 18.7, "Se": 30.0}}, "structure": {"cell": {"a": 4.41, "c": 7.231}, "sites": [["Ag", "2d", "1/3", "2/3", 0.3822], ["Sr", "1a", 0, 0, 0], ["Se", "2d", "1/3", "2/3", 0.76]], "relaxed_in": "r²SCAN+rVV10", "starting_structure": "a calculated one, made by putting other elements into a structure from the Materials Project or the Crystallography Open Database and relaxing it with the learned potential PET-OMat"}, "ground_state": {"method": "r²SCAN+rVV10", "program": "our DFT code", "energy_above_hull_meV_per_atom": 12, "magnetic_order": "none"}, "run_times": {"this_property": ["Our DFT code, r²SCAN+rVV10 single point with Bader charges (5 atoms, 375 k-points): 10 s on 4 vCPUs (AMD EPYC)."]}}